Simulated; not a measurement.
{"material": "amorphous SiO₂/largely crystalline HfO₂ with an oxide layer of 75% Pm and 25% Sn", "family": "dipole layers between amorphous silica and largely crystalline hafnia", "design": {"dopant": "Sn", "codopant": "Pm", "share": 75}, "added_cations_1e14_per_cm2": {"Pm": 5.44, "Sn": 1.81}, "method": "Learned potentials made this structure. NEP89 quenched the two films, and PET-MAD relaxed them, and then, with every mass set to 25 u, melted the middle of the stack at 5000 K, held it at 3200 K for 4.5 ps, cooled it to 1400 K in 9 ps and then to 100 K, and relaxed it. r²SCAN in our DFT code at 500 eV (PAW, Γ point, dipole correction) then relaxed it for up to 12 steps, towards 0.12 eV/Å. Atoms tagged 0 stayed where the potentials put them, and those tagged 2 moved as one body. The undoped stacks' and crystalline oxides' values were calculated beforehand in our DFT code, with the same PAW files. A threshold shift is the vacuum step of a blank, which is the same stack with a layer of HfO₂, less this stack's. The learned potential is poor for open 4f shells, so it melted La in place of Pm, and only the DFT relaxation tells the two apart. There Pm is trivalent, with its 4f electrons held in the core, so their levels are left out of the gap.", "check_against_measurements": "This method missed its check: for six elements, differences between mean shifts were 0.32 V off, where 0.25 was allowed and predicting no change gives 0.44. That supports a large change's direction, and not its size. The other quantities are unchecked. No measured shift was compared for Pm. No measured shift was compared for Sn.", "limits": "There is no silicon channel, gate metal or fixed charge, and the layer was put at the interface by hand. The potentials have no explicit long-range electrostatics. PET-MAD's energies favour large dipoles more than r²SCAN's do, so it probably exaggerates differences between layers. The slab's free faces can set its gap. The melt's height is fixed by an assumed volume for each oxide, which the added thickness mostly repeats.", "note": "This is one small glass. Its step scatters from glass to glass by 0.6 to 1.2 V, depending on the layer, so only the mean of many is a prediction. A state's shares are as our DFT code divides it among the atoms, and another division would give other shares.", "caution": "Some of these results are doubtful; see the notes after them.", "zero_of_the_shifts": "The blank only adds HfO₂ to HfO₂, which should shift nothing, yet its vacuum step lies 0.26 ± 0.05 V from that of the stack with no layer, for an unknown cause. So the zero of these shifts is unsure by about that much, and those from the blank were mostly more negative than the measured ones.", "threshold_shift_of_all_cells_V": {"mean": -0.425, "standard_error": 0.08, "cells": 123, "mean_from_the_stack_with_no_layer": -0.168}, "r2SCAN": {"vacuum_step_hafnia_less_silica_eV": -1.634, "slab_gap_eV": 3.921, "highest_filled_state_shares": {"Si": 0.0, "O": 0.95, "Hf": 0.04, "Sn": 0.0, "Pm": 0.01}, "lowest_empty_state_shares": {"Si": 0.01, "O": 0.52, "Hf": 0.2, "Sn": 0.16, "Pm": 0.11}, "threshold_shift_V": -0.218, "largest_force_left_eV_per_angstrom": 0.359, "dopants": {"Pm": {"effective_coordination_number": 5.47, "oxygen_bond_angstrom": 2.39, "share_of_its_oxygens_on_Si": 0.31, "share_of_its_oxygens_on_Hf": 0.62}, "Sn": {"effective_coordination_number": 5.19, "oxygen_bond_angstrom": 2.044, "share_of_its_oxygens_on_Si": 0.27, "share_of_its_oxygens_on_Hf": 0.55}}, "Si_O_Si_bridges": 44, "oxygens_on_one_Si": 8, "O_O_bonds": 0}, "structure_from_the_learned_potentials": {"cell_angstrom": [10.5, 10.5, 29.0], "elements": "Si Si Si O O O O O Si O O O O O O O O O Si O Si O O O Si O O O O O Si O Si O O Si Si O Si Si Si O O O Si O O O Si O O Si O Si Si O O O O O O O O Si O O O Si Si O Si Si Hf O O Hf Hf O Hf O O O O O O Hf O Hf O Hf Hf O O Hf Hf O O O O Hf O O Hf O O O O Hf Hf Hf O Hf O O O O O Hf O O O O O Hf O Hf Hf O Hf O O O Hf O Hf O O O O O Hf O O O Sn O Pm Pm O Pm O O O O Pm Sn O O O O Pm O O O Pm", "tags": "101000110010010110110100101010110101100011110110011011010001100101011000122122212221121222221212122211121121112211112121112121221111222221211121111111111111111111111", "positions_angstrom": [[5.938, 9.27, 10.607], [5.356, 6.507, 5.772], [5.56, 1.52, 9.102], [4.18, 5.397, 5.611], [1.628, 4.806, 5.54], [1.114, 8.47, 7.706], [4.989, 2.261, 10.431], [4.148, 3.708, 12.406], [8.049, 5.33, 5.984], [6.78, 2.412, 8.437], [7.196, 5.438, 14.657], [6.089, 2.103, 5.92], [2.906, 4.525, 7.836], [0.659, 1.6, 12.695], [0.042, 10.028, 5.908], [8.567, 2.232, 14.716], [4.997, 9.328, 11.897], [6.75, 5.894, 5.179], [2.95, 5.595, 9.069], [7.495, 9.064, 11.056], [1.043, 8.726, 6.114], [5.52, 8.013, 9.663], [2.514, 9.02, 5.555], [9.442, 9.755, 8.24], [0.478, 1.759, 9.445], [4.476, 9.098, 7.458], [0.8, 7.303, 12.457], [7.927, 3.803, 6.493], [1.796, 9.76, 12.4], [8.487, 1.21, 6.689], [0.411, 4.691, 10.244], [1.692, 1.005, 10.297], [0.017, 8.71, 8.864], [0.458, 4.749, 11.889], [3.513, 2.834, 5.899], [1.864, 0.883, 11.924], [6.457, 6.502, 13.652], [0.571, 7.324, 5.454], [4.574, 1.642, 6.272], [4.758, 7.742, 8.292], [4.677, 2.234, 12.03], [9.574, 1.53, 10.186], [6.01, 0.073, 9.634], [7.909, 9.239, 18.273], [0.358, 5.767, 5.893], [0.92, 3.313, 9.624], [0.692, 8.986, 10.287], [5.62, 6.753, 7.355], [9.351, 6.058, 8.419], [1.514, 5.79, 9.801], [9.4, 4.985, 9.667], [4.083, 9.208, 5.878], [4.01, 5.251, 10.268], [1.289, 5.807, 12.858], [9.804, 0.37, 7.112], [9.577, 7.44, 9.171], [4.896, 7.964, 5.153], [0.142, 5.61, 7.514], [4.504, 1.344, 7.876], [7.67, 10.406, 13.339], [1.212, 7.984, 18.7], [0.369, 1.413, 7.816], [4.37, 0.25, 5.454], [4.224, 5.227, 11.89], [9.456, 5.36, 5.158], [9.662, 9.279, 12.448], [3.315, 7.041, 8.459], [0.589, 8.777, 11.879], [8.035, 9.027, 12.575], [8.207, 6.273, 7.305], [3.06, 4.377, 6.212], [7.349, 2.369, 6.901], [6.023, 9.555, 17.215], [9.859, 5.329, 23.791], [6.362, 8.136, 23.846], [8.277, 0.149, 19.711], [1.112, 9.287, 23.415], [9.861, 0.079, 23.792], [8.11, 4.036, 23.42], [2.408, 7.719, 15.511], [1.111, 7.817, 22.024], [1.109, 5.293, 21.833], [2.86, 5.329, 23.786], [3.553, 9.45, 17.78], [2.055, 0.19, 15.568], [2.861, 1.453, 22.316], [5.489, 6.226, 19.349], [8.113, 9.286, 23.419], [6.358, 2.886, 23.847], [6.36, 1.45, 22.321], [1.11, 4.037, 23.414], [8.108, 2.565, 22.033], [7.474, 10.377, 16.038], [2.862, 6.703, 22.316], [8.256, 5.018, 19.454], [4.619, 0.042, 21.834], [9.852, 6.505, 20.075], [2.862, 8.139, 23.842], [4.616, 5.293, 21.835], [4.611, 4.037, 23.417], [8.348, 6.384, 17.972], [3.233, 6.096, 17.787], [1.274, 9.796, 19.902], [8.111, 7.816, 22.03], [0.896, 5.424, 14.394], [3.456, 4.364, 15.642], [8.11, 5.29, 21.836], [1.801, 9.189, 16.761], [1.165, 5.694, 19.315], [4.063, 7.685, 18.883], [4.613, 7.817, 22.028], [9.858, 1.451, 22.319], [3.114, 9.041, 20.239], [0.245, 2.708, 17.096], [2.952, 6.324, 20.228], [10.252, 8.86, 16.659], [8.11, 0.041, 21.837], [9.53, 7.96, 18.334], [6.36, 5.327, 23.793], [9.97, 1.328, 20.221], [4.652, 3.534, 18.124], [5.008, 0.048, 15.257], [1.109, 0.042, 21.832], [6.48, 2.527, 18.316], [9.864, 8.138, 23.842], [4.385, 4.669, 19.746], [4.614, 9.287, 23.417], [1.108, 2.566, 22.025], [0.755, 2.446, 19.006], [6.499, 3.891, 19.912], [6.37, 1.14, 20.169], [7.664, 4.056, 17.623], [6.362, 6.7, 22.32], [4.611, 2.567, 22.027], [9.86, 6.702, 22.318], [6.361, 0.077, 23.795], [2.862, 0.079, 23.785], [10.012, 4.06, 19.399], [2.859, 2.889, 23.84], [2.913, 5.923, 12.611], [4.443, 0.108, 19.73], [2.661, 1.185, 20.113], [9.861, 2.888, 23.844], [5.392, 7.714, 17.091], [6.68, 1.205, 14.733], [5.18, 0.885, 17.939], [8.948, 1.737, 12.294], [5.53, 5.472, 16.479], [8.227, 1.444, 18.2], [9.219, 4.441, 15.992], [5.996, 1.921, 12.914], [2.182, 3.902, 19.349], [5.604, 9.052, 19.327], [5.662, 5.867, 12.324], [9.678, 0.69, 16.286], [2.148, 5.791, 16.037], [3.396, 1.255, 12.401], [7.597, 7.618, 13.232], [5.246, 7.171, 14.481], [5.942, 2.59, 16.042], [3.673, 1.99, 16.266], [9.784, 9.236, 19.952], [1.017, 0.355, 18.206], [0.564, 5.657, 17.291], [3.898, 9.031, 13.864]]}, "structure_after_r2SCAN": {"cell_angstrom": [10.5, 10.5, 29.0], "elements": "Si Si Si O O O O O Si O O O O O O O O O Si O Si O O O Si O O O O O Si O Si O O Si Si O Si Si Si O O O Si O O O Si O O Si O Si Si O O O O O O O O Si O O O Si Si O Si Si Hf O O Hf Hf O Hf O O O O O O Hf O Hf O Hf Hf O O Hf Hf O O O O Hf O O Hf O O O O Hf Hf Hf O Hf O O O O O Hf O O O O O Hf O Hf Hf O Hf O O O Hf O Hf O O O O O Hf O O O Sn O Pm Pm O Pm O O O O Pm Sn O O O O Pm O O O Pm", "tags": "101000110010010110110100101010110101100011110110011011010001100101011000122122212221121222221212122211121121112211112121112121221111222221211121111111111111111111111", "positions_angstrom": [[5.964, 9.297, 10.575], [5.356, 6.507, 5.772], [5.541, 1.559, 9.084], [4.18, 5.397, 5.611], [1.628, 4.806, 5.54], [1.114, 8.47, 7.706], [4.864, 2.38, 10.3], [4.128, 3.779, 12.378], [8.049, 5.33, 5.984], [6.78, 2.412, 8.437], [7.201, 5.57, 14.429], [6.089, 2.103, 5.92], [2.906, 4.525, 7.836], [0.711, 1.645, 12.684], [0.042, 10.028, 5.908], [8.485, 2.398, 14.56], [5.074, 9.341, 11.898], [6.75, 5.894, 5.179], [2.939, 5.599, 9.051], [7.545, 9.081, 10.907], [1.043, 8.726, 6.114], [5.504, 8.041, 9.658], [2.514, 9.02, 5.555], [9.442, 9.755, 8.24], [0.482, 1.779, 9.426], [4.476, 9.098, 7.458], [0.761, 7.316, 12.389], [7.927, 3.803, 6.493], [1.835, 9.775, 12.354], [8.487, 1.21, 6.689], [0.417, 4.687, 10.198], [1.689, 1.012, 10.271], [0.017, 8.71, 8.864], [0.456, 4.736, 11.838], [3.513, 2.834, 5.899], [1.88, 0.906, 11.888], [6.458, 6.663, 13.468], [0.571, 7.324, 5.454], [4.574, 1.642, 6.272], [4.758, 7.742, 8.292], [4.639, 2.329, 11.895], [9.58, 1.594, 10.166], [5.972, 0.138, 9.67], [7.631, 9.351, 17.807], [0.358, 5.767, 5.893], [0.957, 3.325, 9.576], [0.743, 9.0, 10.249], [5.62, 6.753, 7.355], [9.351, 6.058, 8.419], [1.507, 5.805, 9.782], [9.397, 4.972, 9.647], [4.083, 9.208, 5.878], [4.017, 5.25, 10.218], [1.27, 5.826, 12.776], [9.804, 0.37, 7.112], [9.587, 7.435, 9.181], [4.896, 7.964, 5.153], [0.142, 5.61, 7.514], [4.504, 1.344, 7.876], [7.742, 10.615, 13.063], [0.834, 8.128, 18.338], [0.369, 1.413, 7.816], [4.37, 0.25, 5.454], [4.212, 5.293, 11.829], [9.456, 5.36, 5.158], [9.706, 9.348, 12.373], [3.315, 7.041, 8.459], [0.613, 8.797, 11.83], [8.076, 9.167, 12.422], [8.207, 6.273, 7.305], [3.06, 4.377, 6.212], [7.349, 2.369, 6.901], [5.775, 9.706, 16.794], [9.407, 5.553, 23.328], [5.91, 8.36, 23.384], [7.816, 0.233, 19.292], [0.66, 9.511, 22.953], [9.409, 0.303, 23.33], [7.657, 4.261, 22.957], [2.341, 7.794, 15.324], [0.659, 8.041, 21.562], [0.657, 5.517, 21.37], [2.407, 5.554, 23.324], [3.454, 9.483, 17.385], [2.091, 0.28, 15.23], [2.409, 1.678, 21.854], [5.457, 6.61, 19.553], [7.66, 9.51, 22.957], [5.905, 3.111, 23.385], [5.908, 1.674, 21.859], [0.658, 4.262, 22.952], [7.656, 2.79, 21.571], [7.317, 10.472, 15.661], [2.409, 6.928, 21.854], [7.865, 5.267, 19.066], [4.167, 0.267, 21.372], [9.378, 6.752, 19.681], [2.409, 8.364, 23.38], [4.164, 5.518, 21.372], [4.159, 4.261, 22.954], [8.303, 6.448, 17.392], [3.562, 6.091, 17.582], [0.896, 9.928, 19.505], [7.659, 8.04, 21.568], [0.856, 5.446, 14.299], [3.462, 4.535, 15.331], [7.658, 5.514, 21.374], [1.632, 9.36, 16.427], [0.744, 5.896, 19.108], [4.095, 7.885, 18.691], [4.161, 8.042, 21.566], [9.406, 1.675, 21.857], [2.796, 9.291, 19.737], [-0.048, 2.868, 16.857], [2.585, 6.615, 19.774], [10.064, 9.08, 16.221], [7.658, 0.265, 21.374], [9.25, 8.156, 17.847], [5.908, 5.552, 23.331], [9.539, 1.52, 19.761], [4.206, 3.48, 17.816], [4.905, 0.161, 14.912], [0.657, 0.267, 21.37], [6.12, 2.706, 17.92], [9.412, 8.363, 23.38], [4.034, 4.906, 19.253], [4.162, 9.511, 22.955], [0.656, 2.79, 21.563], [0.467, 2.649, 18.76], [6.082, 4.165, 19.414], [5.933, 1.452, 19.728], [7.324, 4.255, 17.249], [5.91, 6.925, 21.858], [4.159, 2.792, 21.565], [9.408, 6.926, 21.856], [5.909, 0.301, 23.333], [2.41, 0.304, 23.323], [9.649, 4.283, 19.074], [2.406, 3.114, 23.378], [2.893, 5.987, 12.533], [4.048, 0.382, 19.236], [2.234, 1.438, 19.681], [9.409, 3.113, 23.382], [5.38, 7.793, 16.947], [6.604, 1.362, 14.444], [4.862, 1.031, 17.447], [9.061, 1.854, 12.269], [5.491, 5.602, 16.069], [7.816, 1.532, 17.787], [9.13, 4.62, 15.872], [6.033, 2.041, 12.646], [1.864, 4.161, 19.115], [5.456, 9.446, 19.049], [5.654, 5.971, 12.182], [9.398, 0.858, 16.14], [2.157, 5.884, 15.87], [3.414, 1.307, 12.331], [7.582, 7.806, 13.139], [5.225, 7.285, 14.321], [5.753, 2.76, 15.666], [3.555, 2.152, 15.799], [9.406, 9.433, 19.511], [0.766, 0.463, 17.799], [0.557, 5.733, 17.049], [3.82, 9.103, 13.714]]}, "notes_on_the_results": {"known_limit": "Where our DFT code holds a lanthanide's 4f shell in the core, it uses pslibrary's PAW files with an added f projector. That projector was set by agreement with VASP, so a repeat in VASP isn't wholly independent. "}, "run_times": ["melt and quench of 2 cells with the learned potential PET-MAD, 64 runs (165 atoms): 2,199 to 6,314 s each on 4 vCPUs (AMD EPYC, Intel Xeon).", "r²SCAN relaxation in our DFT code, 126 runs (165 atoms): 157 to 1,215 s each on 16 vCPUs (AMD EPYC, Intel Xeon).", "HSE06 single point in our DFT code, 4 runs (165 atoms): 413 to 1,012 s each on 16 vCPUs (AMD EPYC, Intel Xeon)."]}